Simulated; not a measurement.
{"formula": "CdVO3", "space_group": "Pnma", "property": "Bader charges", "method": {"name": "r²SCAN+U (U = 1 eV on V), with Bader's analysis of the density", "program": "our DFT code", "known_error": "In our tests on over 100 crystals, our DFT code's and VASP's mean charges of an element differed by 0.01 e in the median, and by about 0.3 e at most, in perchlorates, where our DFT code's match a calculation with all the electrons."}, "notes": ["A Bader charge is not an oxidation state: in a salt it's usually smaller, and in an alloy it also counts how the atoms share the space.", "Our own script averages the atoms' charges, and gives any maximum of the density on a bond between two like atoms of a non-metal or metalloid to those atoms.", "The remaining notes are on the crystal's structure and ground state.", "r²SCAN+U can choose the wrong magnetic order, or give one to a crystal that really has none.", "A U can give moments to a compound with one d electron that really has none, as it does the metal SrVO₃, and VO₂, whose ions really pair."], "caution": "The crystal's structure or ground state is in some doubt; see the notes after the results.", "structure": {"cell": {"a": 5.294, "b": 7.655, "c": 5.264}, "sites": [["Cd", "4c", 0.0368, 0.25, 0.4946], ["V", "4a", 0, 0, 0], ["O", "4c", 0.4694, 0.25, 0.589], ["O", "8d", 0.2151, 0.546, 0.6934]], "relaxed_in": "r²SCAN+U (U = 1 eV on V)", "starting_structure": "a calculated one from the Materials Project"}, "values": {"mean_charges_e": {"Cd": 1.37, "V": 2.22, "O": -1.2}, "mean_basin_volumes_Å3": {"Cd": 13.1, "V": 6.8, "O": 11.1}}, "ground_state": {"method": "r²SCAN+U", "program": "our DFT code", "energy_above_hull_meV_per_atom": 45, "magnetic_order": "antiferromagnetic"}, "notes_on_the_results": {"notes": ["The remaining notes are on the crystal's structure and ground state.", "The crystal lies 45 meV per atom above another structure of this formula, a measured one (COD 1521695) in space group Pnma too but with its atoms arranged differently."]}, "run_times": {"this_property": ["Our DFT code, r²SCAN+U single point with Bader charges (20 atoms, 200 k-points, spin-polarised): 51 s on 16 vCPUs (AMD EPYC)."]}}